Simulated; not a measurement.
{"formula": "Mn3Fe", "space_group": "Pmm2", "property": "altermagnetism and spin splitting", "method": {"name": "r²SCAN", "program": "dft", "known_error": "Its classing of a given order agreed with a second analysis for all 137 antiferromagnets in our tests, so it is as sure as the calculated order and structure."}, "notes": ["The remaining notes are on the crystal's structure and ground state.", "r²SCAN puts the magnetic metals Cr, Fe and Co too low in energy beside many of their compounds, so one that has been made can seem unstable, most of all where that element is among its competing phases.", "r²SCAN can give a metal moments that are too large, or that the real one lacks, and can choose the wrong order.", "r²SCAN's large moments on Mn made several metals' volumes over 5% too large in our tests."], "structure": {"cell": {"a": 2.653, "b": 4.378, "c": 4.77}, "sites": [["Mn", "1a", 0, 0, 0], ["Mn", "1b", 0, 0.5, 0.3153], ["Mn", "1c", 0.5, 0, 0.5057], ["Fe", "1d", 0.5, 0.5, 0.8268]], "relaxed_in": "r²SCAN", "starting_structure": "a calculated one from the Alexandria database"}, "values": {"is_altermagnet": false, "largest_spin_moment_within_a_sphere_μB": 3.7}, "ground_state": {"method": "r²SCAN", "program": "dft", "energy_above_hull_meV_per_atom": 102, "magnetic_order": "antiferromagnetic"}, "notes_on_the_results": {"notes": ["In the calculated order, spins are parallel out to 2.69 Å, and opposed in all of the Mn2–Mn3 pairs at 2.72 Å and in all of the Mn1–Mn3 pairs at 2.75 Å. An element's sites are numbered as they come in the structure. The real crystal's pattern can be another.", "It isn't an altermagnet, since a translation takes one spin's atoms to the other's, which makes the two spins' bands the same at every k-point. None of the orders that were searched is one.", "The remaining notes are on the crystal's structure and ground state.", "Another structure of this formula, one built by analogy with a form of FeNi₃, in space group P4/mmm, lies 53 meV per atom below the crystal."]}}